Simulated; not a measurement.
{"formula": "Ca(H2PO4)2·H2O", "space_group": "P-1", "property": "surface energy and band edges", "of": {"face": "(-1 2 3)", "termination": "H, with H (out of CaH4O5) at 0.21 Å, O (out of HPO2) at 0.65 Å, H2O (out of CaH4O5) at 0.94 Å, O (out of PO2) at 1.30 Å, PO (out of PO2) at 2.22 Å, H at 2.36 Å, CaH2O4 (out of CaH4O5) at 2.52 Å, HPO (out of HPO2) at 2.80 Å, HPO2 at 3.04 Å, CaH3O5 (out of CaH4O5) at 3.32 Å and PO2 at 3.64 Å beneath it as cut"}, "method": {"name": "r²SCAN+rVV10 on a slab, with HSE06 for the band edges that are marked so", "program": "dft", "known_error": "In our tests on ten faces, ionisation energies were on average 0.4 eV off in HSE06 and 0.8 in r²SCAN, and up to 1.1 and 1.7 too low (MgO), and seven faces' affinities 0.3 and 0.4 eV off on average, and up to 0.9 and 1.2; the surface energy is untested."}, "notes": ["The band edges are the crystal's own, and leave out the face's states in the gap.", "Layers, chains or molecules can stay where the learned potential left them, with forces under the limit, so the outer atoms' moves are unsure.", "The cut isn't flat, but goes round some atoms.", "The cut breaks 3.9 Ca–O (2.30 to 2.58 Å) bonds per nm², besides 9.0 H···O (1.57 to 1.92 Å) hydrogen bonds, for the two new faces together.", "The slab is bare and stoichiometric. A learned potential (PET-OMat) chose its cut and starting positions, from which r²SCAN+rVV10 relaxed it, with its middle held. A reconstruction may have been missed.", "The remaining notes are on the crystal's structure and ground state.", "The gap in r²SCAN+rVV10 is typically 20 to 30% too narrow, by our tests."], "caution": "Some of these results are doubtful; see the notes after them.", "values": {"surface_energy_J_per_m2": 0.46, "ionisation_energy_eV": 7.17, "electron_affinity_eV": 0.97, "ionisation_energy_hse06_eV": 8.02, "electron_affinity_hse06_eV": 0.48, "gap_at_face_eV": 5.71, "filled_surface_states_above_valence_top_eV": 0.37, "empty_surface_states_below_conduction_bottom_eV": 0.12, "tensile_surface_stress_averaged_over_directions_N_per_m": 0.3, "outer_atoms_move_out_from_slab_middle_A": {"H": 0.03}}, "structure": {"cell": {"a": 5.582, "b": 6.139, "c": 11.851, "alpha": 93.12, "beta": 96.38, "gamma": 114.05}, "sites": [["Ca", "2i", 0.0388, 0.2746, 0.1035], ["H", "2i", 0.0462, 0.2147, 0.4922], ["H", "2i", 0.0494, 0.639, 0.3079], ["H", "2i", 0.1611, 0.618, 0.6948], ["H", "2i", 0.3105, 0.4338, 0.7927], ["H", "2i", 0.3416, 0.7928, 0.522], ["H", "2i", 0.4363, 0.0452, 0.1954], ["P", "2i", 0.2708, 0.1136, 0.3738], ["P", "2i", 0.4692, 0.2226, 0.902], ["O", "2i", 0.0698, 0.5015, 0.7458], ["O", "2i", 0.1504, 0.2763, 0.4288], ["O", "2i", 0.1735, 0.8716, 0.4216], ["O", "2i", 0.2143, 0.0984, 0.2456], ["O", "2i", 0.2384, 0.1593, 0.9671], ["O", "2i", 0.253, 0.6718, 0.0348], ["O", "2i", 0.4061, 0.9779, 0.8281], ["O", "2i", 0.4178, 0.7538, 0.594], ["O", "2i", 0.4787, 0.4153, 0.817]], "relaxed_in": "r²SCAN+rVV10", "starting_structure": "a measured one from the Crystallography Open Database", "slab": {"atoms": 288, "thickness_A": 18.9, "surface_cell": {"a": 10.32, "b": 15.18, "gamma": 82.7}}}, "ground_state": {"method": "r²SCAN+rVV10", "program": "dft", "energy_above_hull_meV_per_atom": 0, "magnetic_order": "none"}, "notes_on_the_results": {"notes": ["Relaxing moves H atoms by up to 1.0 Å, so the values are of a face that has rearranged, and may no longer end as it was cut.", "The lowest of the face's empty states lies only 1.09 eV under the vacuum level, and so may reach well outside the face.", "The gap at the face isn't converged with thickness: a thinner slab's is at most 5.05 eV.", "The gap is wider than any in our tests, so the band edges may be off by more than in those."]}, "run_times": {"this_property": ["The learned potential PET-OMat, first guess at the structure, which DFT may not use (36 atoms): 13 s on 4 vCPUs (AMD EPYC).", "The learned potential PET-OMat, screening and relaxations of candidate slabs, 5 runs: from 10 s (at most 128 atoms) to 18 min (at most 128 atoms, 14 faces) on 16 vCPUs (AMD EPYC), summing to 50 min.", "r²SCAN+rVV10 relaxation in a fixed cell, 6 runs (cell with vacuum): from 15 s (36 atoms, 9 k-points, 9 steps) to 5.3 min (288 atoms, 4 k-points, 9 steps) on 16 vCPUs (AMD EPYC), summing to 10 min.", "r²SCAN+rVV10 single point, 11 runs: from 8 s (36 atoms, 6 k-points, cell with vacuum) to 2.2 min (288 atoms, 4 k-points, cell with vacuum) on 16 vCPUs (AMD EPYC), summing to 6.5 min.", "r²SCAN+rVV10 single point with band energies, 5 runs: from 7 s (36 atoms, 18 k-points, bands at 1 k-point) to 5.8 min (288 atoms, 4 k-points, bands at 14 k-points, cell with vacuum) on 16 vCPUs (AMD EPYC), summing to 8.0 min.", "HSE06 single point with band energies (36 atoms, 18 k-points, bands at 1 k-point): 22 s on 16 vCPUs (AMD EPYC).", "HSE06 single point, 3 runs (cell with vacuum): from 22 s (36 atoms, 6 k-points) to 3.1 min (180 atoms, 2 k-points) on 16 vCPUs (AMD EPYC), summing to 5.1 min.", "r²SCAN+rVV10 single point (36 atoms, 48 k-points): 12 s on 16 vCPUs (AMD EPYC).", "Together these used 22 vCPU-hours.", "These runs were for 3 cuts of its faces together."]}}